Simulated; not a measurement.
{"formula": "BaSn3S4", "space_group": "Cmcm", "property": "refractive index and optical absorption", "method": {"name": "r²SCAN+rVV10 by independent particles, moved to HSE06's gap, without excitons, local fields, phonons or spin–orbit coupling", "program": "dft", "known_error": "In our tests on 54 crystals with direct gaps over 1.2 eV, it missed the refractive index measured below the gap by 3% on average, while Abbe numbers were about a quarter too high, and absorption near the edge was often only half the measured."}, "notes": ["Coordinates of k are in the reciprocal axes of the conventional cell."], "caution": "Some of these results are doubtful; see the notes after them.", "values": {"refractive_index_at_long_wavelengths": 3.05, "electronic_permittivity": 9.29, "refractive_index_at_589_nm": 3.43, "refractive_index_at_589_nm_by_polarisation": {"along a": 3.51, "along b": 3.15, "along c": 3.65}, "birefringence_at_long_wavelengths": 0.634, "birefringence_at_589_nm": 0.498, "abbe_number": null, "onset_of_direct_absorption_at_1_per_μm_eV": 1.14, "onset_above_band_gap_eV": 0.59, "onset_of_direct_absorption_at_10_per_μm_eV": 1.99, "direct_absorption_at_589_nm_per_μm": 11, "efficiency_of_an_ideal_solar_cell_0.5_μm_thick_by_direct_absorption_percent": 10.9}, "structure": {"cell": {"a": 9.304, "b": 8.167, "c": 11.804}, "sites": [["Ba", "4c", 0, 0.1873, 0.25], ["Sn", "4c", 0, 0.7292, 0.25], ["Sn", "8e", 0.2989, 0, 0], ["S", "8f", 0, 0.2778, 0.5061], ["S", "8g", 0.1969, 0.5101, 0.25]], "relaxed_in": "r²SCAN+rVV10", "starting_structure": "a calculated one from the Open Quantum Materials Database"}, "ground_state": {"method": "r²SCAN+rVV10", "program": "dft", "energy_above_hull_meV_per_atom": 60, "magnetic_order": "none"}, "notes_on_the_results": {"notes": ["Every transition is moved up by 0.30 eV, which makes the least direct gap 0.55 eV, as in HSE06. That is also its band gap.", "The transition across r²SCAN+rVV10's least direct gap, at the zone-boundary point k = (1, 0, 0), is forbidden or nearly so: its Kane energy 2|p|²/m is under 0.01 eV. The first transition at that point whose mean Kane energy is 1 eV or more lies 0.54 eV higher.", "Direct absorption that is under 1 per μm, but can still matter in a thick piece, begins at the least direct gap of 0.55 eV.", "Some polarisation reaches 1 per μm at 1.09 eV, and at 1.75 eV all of them do, a spread of 0.66 eV. By axis, it is first reached at 1.75 eV along a, 1.33 eV along b and 1.09 eV along c.", "Up to 8 eV, the mean ε₂, smoothed, has a peak of 12 at 4.6 eV.", "Light of 589 nm lies above the direct gap, so the index there is the real part of a complex one, which we haven't tested and which can change fast with the wavelength. The mean index rises by 0.1074 from 656 to 486 nm, for an Abbe number of 22.6, which doesn't count, since the crystal absorbs at or near those wavelengths.", "Sunlight (AM1.5G) offers 64.6 mA/cm² above the band gap of 0.55 eV, of which a film 500 nm thick on a mirror, with no reflection at its front, absorbs 42.5. With only the radiative loss of a perfect absorber with that gap, a film's efficiency would be 10.9%. That is as uncertain as the absorption near the edge.", "The shift exceeds the gap that it corrects, so the strength of the absorption near the edge is uncertain.", "The onsets share the error of HSE06's gap. In our tests on 27 semiconductors to which it gave under 1 eV, HSE06 missed the measured gap by 0.2 eV on average.", "The remaining notes are on the crystal's structure and ground state.", "Another structure of this formula, one from the Materials Project in space group Pm, lies 17 meV per atom below the crystal.", "In r²SCAN+rVV10, a gap as narrow as this crystal's is often half the real one, or less."]}, "run_times": {"this_property": ["HSE06 single point with band energies, 2 runs (16 atoms, 63 k-points): 32 s (bands at 4 k-points) and 39 s (bands at 5 k-points) on 32 vCPUs (AMD EPYC).", "r²SCAN+rVV10 single point with independent-particle optics, 2 runs (16 atoms, 72 k-points): 41 s (1 k-point for the optics, 31 empty bands) and 16 min (90 empty bands) on 4 vCPUs (AMD EPYC).", "Together these used 1.8 vCPU-hours."]}}